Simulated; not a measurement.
{"formula": "La2ScZrO", "space_group": "P4/mmm", "property": "Bader charges", "method": {"name": "r²SCAN, with Bader's analysis of the density", "program": "our DFT code", "known_error": "In our tests on over 100 crystals, our DFT code's and VASP's mean charges of an element differed by 0.01 e in the median, and by about 0.3 e at most, in perchlorates, where our DFT code's match a calculation with all the electrons."}, "notes": ["A Bader charge is not an oxidation state: in a salt it's usually smaller, and in an alloy it also counts how the atoms share the space.", "Our own script averages the atoms' charges, and gives any maximum of the density on a bond between two like atoms of a non-metal or metalloid to those atoms.", "Electrons between the atoms, as in an electride, count as an atom's unless the density has a maximum there."], "caution": "The crystal's structure or ground state is in some doubt; see the notes after the results.", "structure": {"cell": {"a": 5.333, "c": 4.192}, "sites": [["La", "2e", 0, 0.5, 0.5], ["Sc", "1a", 0, 0, 0], ["Zr", "1c", 0.5, 0.5, 0], ["O", "1b", 0, 0, 0.5]], "relaxed_in": "r²SCAN", "starting_structure": "a calculated one from the Alexandria database"}, "values": {"mean_charges_e": {"La": 0.69, "Sc": 0.98, "Zr": -0.89, "O": -1.47}, "mean_basin_volumes_Å3": {"La": 27.2, "Sc": 17.0, "Zr": 35.1, "O": 12.8}}, "ground_state": {"method": "r²SCAN", "program": "our DFT code", "energy_above_hull_meV_per_atom": 70, "magnetic_order": "antiferromagnetic"}, "notes_on_the_results": {"notes": ["The remaining notes are on the crystal's structure and ground state.", "Only some starts reach its moments, and DFT often gives such a metal moments that the real one lacks, so this one's may not be real."]}, "run_times": {"this_property": ["Our DFT code, r²SCAN single point with Bader charges (10 atoms, 384 k-points, spin-polarised): 24 s on 16 vCPUs (AMD EPYC)."]}}